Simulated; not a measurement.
{"formula": "CsLiAg2Br4", "space_group": "I222", "property": "effective masses", "method": {"name": "r²SCAN+rVV10 without spin–orbit coupling or phonons, as the bare bands' conductivity masses, averaged over each edge's carriers at 300 K", "program": "The DFT code and BoltzTraP2 26.3.1", "known_error": "In our tests against HSE06 with spin–orbit coupling, r²SCAN's mean masses were 8% off for the electrons of 12 semiconductors and 13% off for the holes of nine, which were mostly too light."}, "notes": ["A carrier's mass is the harmonic mean over directions.", "The distance to the next band is the least at one k-point, among the states within 0.1 eV of the edge.", "Coordinates of k are in the reciprocal axes of the conventional cell.", "The remaining notes are on the crystal's structure and ground state.", "r²SCAN+rVV10 puts Cu's and Ag's filled d levels too high, so such a compound's gap is typically 1 to 2 eV too narrow, and can close."], "values": {"electron_mass_mₑ": 0.48, "electron_masses_by_direction_mₑ": {"along a": 0.38, "along b": 0.45, "along c": 0.74}, "electron_density_of_states_mass_mₑ": 0.49, "effective_density_of_conduction_states_at_300_K_per_cm3": 8.6e+18, "conduction_bottom_at": "Γ", "distance_to_the_next_conduction_band_eV": 1.94, "hole_mass_mₑ": 0.79, "hole_masses_by_direction_mₑ": {"along b": 0.65, "along a": 0.78, "along c": 1.0}, "hole_density_of_states_mass_mₑ": 0.78, "effective_density_of_valence_states_at_300_K_per_cm3": 1.7e+19, "valence_top_at": "zone-boundary point k = (0, 0, 1)", "distance_to_the_next_valence_band_eV": 1.3}, "structure": {"cell": {"a": 7.075, "b": 7.889, "c": 8.756}, "sites": [["Cs", "2a", 0, 0, 0], ["Li", "2c", 0, 0, 0.5], ["Ag", "4j", 0, 0.5, 0.1676], ["Br", "8k", 0.2068, 0.1861, 0.3372]], "relaxed_in": "r²SCAN+rVV10", "starting_structure": "a calculated one from the Alexandria database"}, "ground_state": {"method": "r²SCAN+rVV10", "program": "dft", "energy_above_hull_meV_per_atom": 38, "magnetic_order": "none"}, "run_times": {"this_property": ["r²SCAN+rVV10 single point with band energies, 2 runs (8 atoms, 45 k-points): 10 s (bands at 31 k-points) and 20 s (bands at 46 k-points) on 4 vCPUs (Intel Xeon).", "r²SCAN+rVV10 single point with band energies, 4 runs (8 atoms, 45 k-points): from 8 s (bands at 139 k-points) to 16 s (bands at 172 k-points) on 16 vCPUs (AMD EPYC), summing to 44 s.", "BoltzTraP2, band interpolation and Boltzmann transport (8 atoms, 2 bands, 348 irreducible k-points): 8 s on 4 vCPUs (Intel Xeon).", "Together these used 14 vCPU-minutes."]}}